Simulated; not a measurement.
{"material": "amorphous Nb₀.₇Hf₀.₃O₂.₀₁N₀.₂₂ on GaN", "family": "amorphous insulators on GaN and silicon carbide", "design": {"channel": "GaN", "host": "Nb", "guest": "Hf", "share": 0.3, "nitrogen": 0.1}, "what": "one periodic stack of amorphous Nb₀.₇Hf₀.₃O₂.₀₁N₀.₂₂ and GaN(0001), with two interfaces", "formula": "Ga120Hf10Nb23H18N129O73", "method": "Quenched from the melt with the learned potential PET-MAD, and partly relaxed in r²SCAN with the channel's inner planes held. The barriers use this stack's line-up, HSE06 edges for the channel, and dielectric-dependent PBE0 edges for the vibrating glass. The channel is two mirrored halves, whose backs are capped with hydrogen and face each other across a gap.", "check_against_measurements": {"summary": "Barriers for holes were compared with 18 photoemission values from three groups, mostly of simple oxides on GaN. A change of insulator within one group's values was 0.63 eV off, against 1.03 eV for predicting no change, but among the metal oxides alone it was hardly better than predicting no change. Barriers for electrons failed the same check (1.6 eV off, no better than no change), and oxynitrides, the interface's own dipole and the other properties are unchecked.", "properties": {"barrier for holes": {"bar": "missed, with an error in a change of 0.63 eV, where 0.5 was allowed and predicting no change gives 1.03", "least_change_taken_as_resolved": "0.65 eV"}}, "failed": {"barrier for electrons": "an error in a change of 1.63 eV, against a bar of 0.50 and 1.60 for predicting no change"}}, "known_limit": "Against 12 measured cases on GaN and SiC, ten of this method's conduction edges were within about 0.8 eV, as often high as low. MgO's was about 3 eV too low, and that of an oxide of Al and Ti 1.5 eV too high. So a change in the barrier for electrons between insulators was no better than predicting none.", "caveats": ["By our own rule, a cell is partly crystallised if its cations' strongest Bragg peak is over half a perfect crystal's. Glassy ones have 0.15 to 0.4 of it, and some lie between.", "The hybrid's gaps of these glasses can miss those of real films by about 2 eV either way. Silica's is 9.9 eV against a measured 8.9 (Afanas'ev and Stesmans, 2000), and MgO's barriers on GaN are 2.3 eV for holes and 0.1 for electrons, against a measured 1.2 and 2.8 (Supardan and colleagues, 2019)."], "quench_ps": 13.8, "partly_crystallised": false, "strongest_bragg_peak_of_the_cations": 0.241, "barriers_ev": {"electrons": 0.466, "holes": 0.819}, "r2scan_gap_at_one_k_point_ev": 2.281, "largest_force_left_ev_angstrom": 0.159, "structure_from_learned_potential": {"lattice_angstrom": [[9.567, 5.524, 0.0], [-9.567, 5.524, 0.0], [0.0, 0.0, 46.732]], "sites_fractional": [["Ga", 0.0013, 0.5059, 0.5986], ["Ga", 0.1687, 0.8393, 0.6018], ["Ga", 0.998, 0.0017, 0.6013], ["Ga", 0.1704, 0.3397, 0.5975], ["Ga", 0.3356, 0.6721, 0.6016], ["Ga", 0.3319, 0.1755, 0.5984], ["Ga", 0.5004, 0.5037, 0.6016], ["Ga", 0.6653, 0.8361, 0.5999], ["Ga", 0.4998, 0.0042, 0.5995], ["Ga", 0.6668, 0.3397, 0.6005], ["Ga", 0.8318, 0.6704, 0.6001], ["Ga", 0.8345, 0.1716, 0.6001], ["N", 0.1705, 0.6735, 0.5873], ["N", 0.3325, 0.0065, 0.587], ["N", 0.1594, 0.1672, 0.5853], ["N", 0.3388, 0.5083, 0.5864], ["N", 0.4998, 0.8377, 0.5862], ["N", 0.5033, 0.3409, 0.5859], ["N", 0.6655, 0.6695, 0.5865], ["N", 0.8318, 0.0032, 0.5873], ["N", 0.6674, 0.1724, 0.5876], ["N", 0.8337, 0.5044, 0.5865], ["N", 0.0011, 0.8351, 0.5876], ["N", 0.0002, 0.3372, 0.5856], ["Ga", 0.168, 0.6681, 0.5452], ["Ga", 0.3328, 0.0005, 0.545], ["Ga", 0.1651, 0.1661, 0.5443], ["Ga", 0.3352, 0.502, 0.5448], ["Ga", 0.4999, 0.8334, 0.5449], ["Ga", 0.5008, 0.335, 0.5447], ["Ga", 0.666, 0.6665, 0.545], ["Ga", 0.8334, 0.0003, 0.5452], ["Ga", 0.6669, 0.1676, 0.5452], ["Ga", 0.8331, 0.5005, 0.5448], ["Ga", 0.0005, 0.8335, 0.5454], ["Ga", 0.9998, 0.3335, 0.5443], ["N", 0.0, 0.5, 0.5311], ["N", 0.1667, 0.8333, 0.5311], ["N", 0.0, 0.0, 0.5311], ["N", 0.1667, 0.3333, 0.5311], ["N", 0.3333, 0.6667, 0.5311], ["N", 0.3333, 0.1667, 0.5311], ["N", 0.5, 0.5, 0.5311], ["N", 0.6667, 0.8333, 0.5311], ["N", 0.5, 0.0, 0.5311], ["N", 0.6667, 0.3333, 0.5311], ["N", 0.8333, 0.6667, 0.5311], ["N", 0.8333, 0.1667, 0.5311], ["Ga", 0.0, 0.5, 0.4892], ["Ga", 0.1667, 0.8333, 0.4892], ["Ga", 0.0, 0.0, 0.4892], ["Ga", 0.1667, 0.3333, 0.4892], ["Ga", 0.3333, 0.6667, 0.4892], ["Ga", 0.3333, 0.1667, 0.4892], ["Ga", 0.5, 0.5, 0.4892], ["Ga", 0.6667, 0.8333, 0.4892], ["Ga", 0.5, 0.0, 0.4892], ["Ga", 0.6667, 0.3333, 0.4892], ["Ga", 0.8333, 0.6667, 0.4892], ["Ga", 0.8333, 0.1667, 0.4892], ["N", 0.1667, 0.6667, 0.4755], ["N", 0.3333, 1.0, 0.4755], ["N", 0.1667, 0.1667, 0.4755], ["N", 0.3333, 0.5, 0.4755], ["N", 0.5, 0.8333, 0.4755], ["N", 0.5, 0.3333, 0.4755], ["N", 0.6667, 0.6667, 0.4755], ["N", 0.8333, 1.0, 0.4755], ["N", 0.6667, 0.1667, 0.4755], ["N", 0.8333, 0.5, 0.4755], ["N", 0.0, 0.8333, 0.4755], ["N", 1.0, 0.3333, 0.4755], ["Ga", 0.1667, 0.6667, 0.4337], ["Ga", 0.3333, 1.0, 0.4337], ["Ga", 0.1667, 0.1667, 0.4337], ["Ga", 0.3333, 0.5, 0.4337], ["Ga", 0.5, 0.8333, 0.4337], ["Ga", 0.5, 0.3333, 0.4337], ["Ga", 0.6667, 0.6667, 0.4337], ["Ga", 0.8333, 1.0, 0.4337], ["Ga", 0.6667, 0.1667, 0.4337], ["Ga", 0.8333, 0.5, 0.4337], ["Ga", 0.0, 0.8333, 0.4337], ["Ga", 1.0, 0.3333, 0.4337], ["N", 0.0, 0.5, 0.42], ["N", 0.1667, 0.8333, 0.42], ["N", 0.0, 0.0, 0.42], ["N", 0.1667, 0.3333, 0.42], ["N", 0.3333, 0.6667, 0.42], ["N", 0.3333, 0.1667, 0.42], ["N", 0.5, 0.5, 0.42], ["N", 0.6667, 0.8333, 0.42], ["N", 0.5, 0.0, 0.42], ["N", 0.6667, 0.3333, 0.42], ["N", 0.8333, 0.6667, 0.42], ["N", 0.8333, 0.1667, 0.42], ["Ga", 0.0, 0.5, 0.3781], ["Ga", 0.1667, 0.8333, 0.3781], ["Ga", 0.0, 0.0, 0.3781], ["Ga", 0.1667, 0.3333, 0.3781], ["Ga", 0.3333, 0.6667, 0.3781], ["Ga", 0.3333, 0.1667, 0.3781], ["Ga", 0.5, 0.5, 0.3781], ["Ga", 0.6667, 0.8333, 0.3781], ["Ga", 0.5, 0.0, 0.3781], ["Ga", 0.6667, 0.3333, 0.3781], ["Ga", 0.8333, 0.6667, 0.3781], ["Ga", 0.8333, 0.1667, 0.3781], ["N", 0.1667, 0.6667, 0.3644], ["N", 0.3333, 1.0, 0.3644], ["N", 0.1667, 0.1667, 0.3644], ["N", 0.3333, 0.5, 0.3644], ["N", 0.5, 0.8333, 0.3644], ["N", 0.5, 0.3333, 0.3644], ["N", 0.6667, 0.6667, 0.3644], ["N", 0.8333, 1.0, 0.3644], ["N", 0.6667, 0.1667, 0.3644], ["N", 0.8333, 0.5, 0.3644], ["N", 0.0, 0.8333, 0.3644], ["N", 1.0, 0.3333, 0.3644], ["H", 0.3333, 1.0, 0.3426], ["H", 0.1667, 0.1667, 0.3426], ["H", 0.3333, 0.5, 0.3426], ["H", 0.5, 0.8333, 0.3426], ["H", 0.6667, 0.6667, 0.3426], ["H", 0.6667, 0.1667, 0.3426], ["H", 0.8333, 0.5, 0.3426], ["H", 0.0, 0.8333, 0.3426], ["H", 1.0, 0.3333, 0.3426], ["Ga", 0.9971, 0.4986, 0.0008], ["Ga", 0.1666, 0.8328, 0.9988], ["Ga", 0.9938, 0.9949, 0.9981], ["Ga", 0.1631, 0.3288, 0.0021], ["Ga", 0.3277, 0.6609, 0.9957], ["Ga", 0.3308, 0.1656, 0.0008], ["Ga", 0.495, 0.4976, 0.9998], ["Ga", 0.661, 0.8314, 0.0019], ["Ga", 0.5005, 0.0054, 0.9987], ["Ga", 0.6616, 0.3322, 0.0017], ["Ga", 0.8249, 0.6619, 0.0017], ["Ga", 0.8306, 0.1695, 0.0016], ["N", 0.1661, 0.6664, 0.0127], ["N", 0.3328, 0.9989, 0.0136], ["N", 0.1594, 0.1587, 0.0141], ["N", 0.3312, 0.5002, 0.0134], ["N", 0.4924, 0.8321, 0.0115], ["N", 0.496, 0.3333, 0.0142], ["N", 0.6591, 0.6639, 0.0148], ["N", 0.831, 0.0006, 0.0131], ["N", 0.6639, 0.1677, 0.0151], ["N", 0.8302, 0.498, 0.014], ["N", 0.9957, 0.8292, 0.0129], ["N", 0.9983, 0.3336, 0.0145], ["Ga", 0.1677, 0.6673, 0.0547], ["Ga", 0.3336, 0.9997, 0.0552], ["Ga", 0.1655, 0.1649, 0.0556], ["Ga", 0.3338, 0.5012, 0.0552], ["Ga", 0.4976, 0.8328, 0.0545], ["Ga", 0.4992, 0.3335, 0.0558], ["Ga", 0.6653, 0.6658, 0.0561], ["Ga", 0.8341, 0.0004, 0.0554], ["Ga", 0.6658, 0.1663, 0.0561], ["Ga", 0.8333, 0.4998, 0.0559], ["Ga", 0.0003, 0.8334, 0.055], ["Ga", 0.0, 0.3337, 0.056], ["N", 0.0, 0.5, 0.0693], ["N", 0.1667, 0.8333, 0.0693], ["N", 0.0, 0.0, 0.0693], ["N", 0.1667, 0.3333, 0.0693], ["N", 0.3333, 0.6667, 0.0693], ["N", 0.3333, 0.1667, 0.0693], ["N", 0.5, 0.5, 0.0693], ["N", 0.6667, 0.8333, 0.0693], ["N", 0.5, 0.0, 0.0693], ["N", 0.6667, 0.3333, 0.0693], ["N", 0.8333, 0.6667, 0.0693], ["N", 0.8333, 0.1667, 0.0693], ["Ga", 0.0, 0.5, 0.1112], ["Ga", 0.1667, 0.8333, 0.1112], ["Ga", 0.0, 0.0, 0.1112], ["Ga", 0.1667, 0.3333, 0.1112], ["Ga", 0.3333, 0.6667, 0.1112], ["Ga", 0.3333, 0.1667, 0.1112], ["Ga", 0.5, 0.5, 0.1112], ["Ga", 0.6667, 0.8333, 0.1112], ["Ga", 0.5, 0.0, 0.1112], ["Ga", 0.6667, 0.3333, 0.1112], ["Ga", 0.8333, 0.6667, 0.1112], ["Ga", 0.8333, 0.1667, 0.1112], ["N", 0.1667, 0.6667, 0.1249], ["N", 0.3333, 1.0, 0.1249], ["N", 0.1667, 0.1667, 0.1249], ["N", 0.3333, 0.5, 0.1249], ["N", 0.5, 0.8333, 0.1249], ["N", 0.5, 0.3333, 0.1249], ["N", 0.6667, 0.6667, 0.1249], ["N", 0.8333, 1.0, 0.1249], ["N", 0.6667, 0.1667, 0.1249], ["N", 0.8333, 0.5, 0.1249], ["N", 0.0, 0.8333, 0.1249], ["N", 1.0, 0.3333, 0.1249], ["Ga", 0.1667, 0.6667, 0.1667], ["Ga", 0.3333, 1.0, 0.1667], ["Ga", 0.1667, 0.1667, 0.1667], ["Ga", 0.3333, 0.5, 0.1667], ["Ga", 0.5, 0.8333, 0.1667], ["Ga", 0.5, 0.3333, 0.1667], ["Ga", 0.6667, 0.6667, 0.1667], ["Ga", 0.8333, 1.0, 0.1667], ["Ga", 0.6667, 0.1667, 0.1667], ["Ga", 0.8333, 0.5, 0.1667], ["Ga", 0.0, 0.8333, 0.1667], ["Ga", 1.0, 0.3333, 0.1667], ["N", 0.0, 0.5, 0.1804], ["N", 0.1667, 0.8333, 0.1804], ["N", 0.0, 0.0, 0.1804], ["N", 0.1667, 0.3333, 0.1804], ["N", 0.3333, 0.6667, 0.1804], ["N", 0.3333, 0.1667, 0.1804], ["N", 0.5, 0.5, 0.1804], ["N", 0.6667, 0.8333, 0.1804], ["N", 0.5, 0.0, 0.1804], ["N", 0.6667, 0.3333, 0.1804], ["N", 0.8333, 0.6667, 0.1804], ["N", 0.8333, 0.1667, 0.1804], ["Ga", 0.0, 0.5, 0.2223], ["Ga", 0.1667, 0.8333, 0.2223], ["Ga", 0.0, 0.0, 0.2223], ["Ga", 0.1667, 0.3333, 0.2223], ["Ga", 0.3333, 0.6667, 0.2223], ["Ga", 0.3333, 0.1667, 0.2223], ["Ga", 0.5, 0.5, 0.2223], ["Ga", 0.6667, 0.8333, 0.2223], ["Ga", 0.5, 0.0, 0.2223], ["Ga", 0.6667, 0.3333, 0.2223], ["Ga", 0.8333, 0.6667, 0.2223], ["Ga", 0.8333, 0.1667, 0.2223], ["N", 0.1667, 0.6667, 0.236], ["N", 0.3333, 1.0, 0.236], ["N", 0.1667, 0.1667, 0.236], ["N", 0.3333, 0.5, 0.236], ["N", 0.5, 0.8333, 0.236], ["N", 0.5, 0.3333, 0.236], ["N", 0.6667, 0.6667, 0.236], ["N", 0.8333, 1.0, 0.236], ["N", 0.6667, 0.1667, 0.236], ["N", 0.8333, 0.5, 0.236], ["N", 0.0, 0.8333, 0.236], ["N", 1.0, 0.3333, 0.236], ["H", 0.3333, 1.0, 0.2578], ["H", 0.1667, 0.1667, 0.2578], ["H", 0.3333, 0.5, 0.2578], ["H", 0.5, 0.8333, 0.2578], ["H", 0.6667, 0.6667, 0.2578], ["H", 0.6667, 0.1667, 0.2578], ["H", 0.8333, 0.5, 0.2578], ["H", 0.0, 0.8333, 0.2578], ["H", 1.0, 0.3333, 0.2578], ["O", 0.4914, 0.3588, 0.6871], ["N", 0.9294, 0.9988, 0.7142], ["O", 0.8381, 0.0074, 0.8085], ["O", 0.7954, 0.651, 0.6391], ["O", 0.0204, 0.7309, 0.857], ["N", 0.2996, 0.6243, 0.9547], ["Nb", 0.3465, 0.8721, 0.6638], ["Nb", 0.9679, 0.9402, 0.8074], ["N", 0.0359, 0.0809, 0.7675], ["Nb", 0.6772, 0.5113, 0.6635], ["O", 0.5765, 0.7807, 0.7525], ["N", 0.9777, 0.9561, 0.9558], ["Nb", 0.6894, 0.2008, 0.9385], ["O", 0.8698, 0.2206, 0.771], ["N", 0.4294, 0.4805, 0.839], ["N", 0.5259, 0.8492, 0.6923], ["O", 0.9769, 0.0965, 0.8803], ["Nb", 0.8037, 0.8225, 0.9394], ["O", 0.6543, 0.6851, 0.6894], ["Nb", 0.5438, 0.0159, 0.7189], ["O", 0.4982, 0.5198, 0.6433], ["O", 0.7788, 0.6593, 0.9132], ["O", 0.0111, 0.431, 0.6924], ["Hf", 0.8679, 0.568, 0.8837], ["O", 0.2344, 0.0645, 0.7375], ["Nb", 0.4013, 0.7874, 0.8378], ["O", 0.1675, 0.3162, 0.9637], ["O", 0.6715, 0.8219, 0.9624], ["O", 0.9863, 0.9798, 0.6399], ["O", 0.1756, 0.9688, 0.8964], ["Hf", 0.7114, 0.8434, 0.7188], ["O", 0.9965, 0.5047, 0.9609], ["O", 0.1055, 0.3228, 0.7324], ["O", 0.0881, 0.231, 0.6751], ["O", 0.7864, 0.147, 0.8571], ["O", 0.4961, 0.4359, 0.9057], ["O", 0.5833, 0.3105, 0.8382], ["O", 0.5751, 0.532, 0.7812], ["O", 0.2773, 0.7077, 0.8711], ["O", 0.0335, 0.8301, 0.7038], ["Nb", 0.6989, 0.0171, 0.8879], ["Hf", 0.1966, 0.5244, 0.7169], ["O", 0.3953, 0.3187, 0.7417], ["O", 0.0848, 0.6876, 0.9086], ["O", 0.3472, 0.1458, 0.7943], ["Nb", 0.5167, 0.4089, 0.8612], ["O", 0.5665, 0.8826, 0.8606], ["Hf", 0.4515, 0.1212, 0.8266], ["O", 0.6422, 0.8164, 0.639], ["O", 0.5442, 0.065, 0.9606], ["O", 0.6109, 0.1085, 0.8114], ["O", 0.3209, 0.2381, 0.6331], ["O", 0.1426, 0.4301, 0.9119], ["Nb", 0.4138, 0.7708, 0.7749], ["Nb", 0.656, 0.7081, 0.7859], ["O", 0.9361, 0.4455, 0.8728], ["O", 0.1862, 0.3976, 0.6359], ["Nb", 0.0005, 0.8993, 0.7432], ["Nb", 0.183, 0.8126, 0.8762], ["O", 0.3227, 0.1634, 0.9619], ["Nb", 0.0138, 0.6456, 0.7001], ["O", 0.7492, 0.8984, 0.9081], ["O", 0.2849, 0.6152, 0.7543], ["O", 0.361, 0.7041, 0.6417], ["O", 0.2577, 0.5911, 0.8228], ["O", 0.5781, 0.2037, 0.7241], ["O", 0.2173, 0.2049, 0.9144], ["Hf", 0.296, 0.3956, 0.9339], ["O", 0.4512, 0.9353, 0.7518], ["O", 0.1945, 0.8501, 0.642], ["O", 0.0888, 0.0182, 0.8377], ["O", 0.2342, 0.332, 0.7918], ["O", 0.0111, 0.3122, 0.8301], ["N", 0.3915, 0.0062, 0.6944], ["O", 0.728, 0.3976, 0.9124], ["O", 0.0573, 0.8742, 0.7811], ["N", 0.5155, 0.7501, 0.8062], ["O", 0.3345, 0.5229, 0.6896], ["Hf", 0.3104, 0.3423, 0.6644], ["O", 0.1804, 0.8549, 0.9595], ["O", 0.8587, 0.202, 0.6398], ["O", 0.8305, 0.1989, 0.9092], ["O", 0.7371, 0.0506, 0.7255], ["O", 0.0037, 0.4983, 0.6378], ["Nb", 0.2623, 0.2027, 0.7685], ["O", 0.8191, 0.2059, 0.9632], ["Nb", 0.1386, 0.5736, 0.9346], ["Nb", 0.4069, 0.1959, 0.7122], ["O", 0.8188, 0.5346, 0.6897], ["O", 0.3472, 0.8501, 0.8038], ["O", 0.6583, 0.3708, 0.6397], ["O", 0.7085, 0.5483, 0.8618], ["O", 0.5746, 0.0528, 0.9071], ["Nb", 0.158, 0.1321, 0.876], ["O", 0.2036, 0.6932, 0.6902], ["O", 0.4851, 0.4766, 0.9588], ["O", 0.7729, 0.6409, 0.963], ["O", 0.2554, 0.1474, 0.6847], ["N", 0.8097, 0.7842, 0.7512], ["Nb", 0.9461, 0.1611, 0.7432], ["O", 0.6546, 0.3442, 0.9611], ["O", 0.4829, 0.9916, 0.6386], ["O", 0.3463, 0.2023, 0.8592], ["O", 0.8127, 0.7605, 0.8123], ["Hf", 0.8149, 0.1697, 0.8133], ["Nb", 0.5132, 0.709, 0.6664], ["Nb", 0.6471, 0.4875, 0.9351], ["O", 0.0338, 0.5983, 0.7346], ["Hf", 0.1779, 0.0115, 0.9405], ["O", 0.3487, 0.9436, 0.8523], ["Nb", 0.2409, 0.4183, 0.8274], ["Hf", 0.051, 0.0326, 0.6781], ["O", 0.1855, 0.3219, 0.8654], ["Nb", 0.0127, 0.352, 0.6563], ["Hf", 0.9828, 0.2961, 0.8758]]}, "structure_after_r2scan": {"lattice_angstrom": [[9.567, 5.524, 0.0], [-9.567, 5.524, 0.0], [0.0, 0.0, 46.732]], "sites_fractional": [["Ga", 0.0025, 0.5021, 0.5997], ["Ga", 0.1699, 0.8352, 0.6019], ["Ga", 0.9992, 0.999, 0.601], ["Ga", 0.17, 0.3368, 0.5976], ["Ga", 0.3366, 0.6686, 0.6015], ["Ga", 0.3324, 0.1706, 0.5981], ["Ga", 0.5022, 0.5008, 0.6013], ["Ga", 0.6664, 0.8327, 0.5997], ["Ga", 0.5003, 0.0003, 0.5996], ["Ga", 0.6674, 0.3358, 0.6003], ["Ga", 0.8326, 0.667, 0.6003], ["Ga", 0.835, 0.1683, 0.6004], ["N", 0.1708, 0.6694, 0.5875], ["N", 0.3333, 0.0021, 0.5869], ["N", 0.1613, 0.1656, 0.5854], ["N", 0.3393, 0.5051, 0.5865], ["N", 0.5004, 0.8342, 0.5862], ["N", 0.5032, 0.3372, 0.586], ["N", 0.6669, 0.6665, 0.5863], ["N", 0.8325, 0.0006, 0.5872], ["N", 0.6678, 0.1686, 0.5876], ["N", 0.8355, 0.5013, 0.5868], ["N", 0.0022, 0.832, 0.5876], ["N", 0.0003, 0.3343, 0.5857], ["Ga", 0.1678, 0.6674, 0.5454], ["Ga", 0.3329, 0.9997, 0.545], ["Ga", 0.1652, 0.166, 0.5443], ["Ga", 0.3352, 0.5016, 0.5448], ["Ga", 0.4999, 0.833, 0.5448], ["Ga", 0.5009, 0.3347, 0.5447], ["Ga", 0.6664, 0.6662, 0.5449], ["Ga", 0.8334, 0.0002, 0.5452], ["Ga", 0.6669, 0.1671, 0.5452], ["Ga", 0.8336, 0.5003, 0.545], ["Ga", 0.0006, 0.833, 0.5454], ["Ga", 0.9997, 0.3333, 0.5445], ["N", 0.0, 0.5, 0.5311], ["N", 0.1667, 0.8333, 0.5311], ["N", 0.0, 0.0, 0.5311], ["N", 0.1667, 0.3333, 0.5311], ["N", 0.3333, 0.6667, 0.5311], ["N", 0.3333, 0.1667, 0.5311], ["N", 0.5, 0.5, 0.5311], ["N", 0.6667, 0.8333, 0.5311], ["N", 0.5, 0.0, 0.5311], ["N", 0.6667, 0.3333, 0.5311], ["N", 0.8333, 0.6667, 0.5311], ["N", 0.8333, 0.1667, 0.5311], ["Ga", 0.0, 0.5, 0.4892], ["Ga", 0.1667, 0.8333, 0.4892], ["Ga", 0.0, 0.0, 0.4892], ["Ga", 0.1667, 0.3333, 0.4892], ["Ga", 0.3333, 0.6667, 0.4892], ["Ga", 0.3333, 0.1667, 0.4892], ["Ga", 0.5, 0.5, 0.4892], ["Ga", 0.6667, 0.8333, 0.4892], ["Ga", 0.5, 0.0, 0.4892], ["Ga", 0.6667, 0.3333, 0.4892], ["Ga", 0.8333, 0.6667, 0.4892], ["Ga", 0.8333, 0.1667, 0.4892], ["N", 0.1667, 0.6667, 0.4755], ["N", 0.3333, 1.0, 0.4755], ["N", 0.1667, 0.1667, 0.4755], ["N", 0.3333, 0.5, 0.4755], ["N", 0.5, 0.8333, 0.4755], ["N", 0.5, 0.3333, 0.4755], ["N", 0.6667, 0.6667, 0.4755], ["N", 0.8333, 1.0, 0.4755], ["N", 0.6667, 0.1667, 0.4755], ["N", 0.8333, 0.5, 0.4755], ["N", 0.0, 0.8333, 0.4755], ["N", 1.0, 0.3333, 0.4755], ["Ga", 0.1667, 0.6667, 0.4337], ["Ga", 0.3333, 1.0, 0.4337], ["Ga", 0.1667, 0.1667, 0.4337], ["Ga", 0.3333, 0.5, 0.4337], ["Ga", 0.5, 0.8333, 0.4337], ["Ga", 0.5, 0.3333, 0.4337], ["Ga", 0.6667, 0.6667, 0.4337], ["Ga", 0.8333, 1.0, 0.4337], ["Ga", 0.6667, 0.1667, 0.4337], ["Ga", 0.8333, 0.5, 0.4337], ["Ga", 0.0, 0.8333, 0.4337], ["Ga", 1.0, 0.3333, 0.4337], ["N", 0.0, 0.5, 0.42], ["N", 0.1667, 0.8333, 0.42], ["N", 0.0, 0.0, 0.42], ["N", 0.1667, 0.3333, 0.42], ["N", 0.3333, 0.6667, 0.42], ["N", 0.3333, 0.1667, 0.42], ["N", 0.5, 0.5, 0.42], ["N", 0.6667, 0.8333, 0.42], ["N", 0.5, 0.0, 0.42], ["N", 0.6667, 0.3333, 0.42], ["N", 0.8333, 0.6667, 0.42], ["N", 0.8333, 0.1667, 0.42], ["Ga", 0.0, 0.5, 0.3781], ["Ga", 0.1667, 0.8333, 0.3781], ["Ga", 0.0, 0.0, 0.3781], ["Ga", 0.1667, 0.3333, 0.3781], ["Ga", 0.3333, 0.6667, 0.3781], ["Ga", 0.3333, 0.1667, 0.3781], ["Ga", 0.5, 0.5, 0.3781], ["Ga", 0.6667, 0.8333, 0.3781], ["Ga", 0.5, 0.0, 0.3781], ["Ga", 0.6667, 0.3333, 0.3781], ["Ga", 0.8333, 0.6667, 0.3781], ["Ga", 0.8333, 0.1667, 0.3781], ["N", 0.1667, 0.6667, 0.3644], ["N", 0.3333, 1.0, 0.3644], ["N", 0.1667, 0.1667, 0.3644], ["N", 0.3333, 0.5, 0.3644], ["N", 0.5, 0.8333, 0.3644], ["N", 0.5, 0.3333, 0.3644], ["N", 0.6667, 0.6667, 0.3644], ["N", 0.8333, 1.0, 0.3644], ["N", 0.6667, 0.1667, 0.3644], ["N", 0.8333, 0.5, 0.3644], ["N", 0.0, 0.8333, 0.3644], ["N", 1.0, 0.3333, 0.3644], ["H", 0.3333, 1.0, 0.3426], ["H", 0.1667, 0.1667, 0.3426], ["H", 0.3333, 0.5, 0.3426], ["H", 0.5, 0.8333, 0.3426], ["H", 0.6667, 0.6667, 0.3426], ["H", 0.6667, 0.1667, 0.3426], ["H", 0.8333, 0.5, 0.3426], ["H", 0.0, 0.8333, 0.3426], ["H", 1.0, 0.3333, 0.3426], ["Ga", 0.0017, 0.4999, 0.9997], ["Ga", 0.1689, 0.8319, 0.0002], ["Ga", 0.9949, 0.9916, 0.9978], ["Ga", 0.1655, 0.3328, 0.0008], ["Ga", 0.3333, 0.6646, 0.9979], ["Ga", 0.3312, 0.1665, 0.9995], ["Ga", 0.4979, 0.4973, 0.9997], ["Ga", 0.6634, 0.8313, 0.0018], ["Ga", 0.5028, 0.0058, 0.9982], ["Ga", 0.6647, 0.3304, 0.0023], ["Ga", 0.827, 0.6603, 0.0023], ["Ga", 0.8335, 0.1688, 0.002], ["N", 0.1683, 0.6661, 0.0137], ["N", 0.3361, 0.0028, 0.0133], ["N", 0.1605, 0.1606, 0.0129], ["N", 0.3347, 0.4996, 0.0139], ["N", 0.4978, 0.8358, 0.0124], ["N", 0.4974, 0.3313, 0.014], ["N", 0.6612, 0.6634, 0.0149], ["N", 0.8338, 0.9995, 0.0131], ["N", 0.6663, 0.1663, 0.0152], ["N", 0.8337, 0.4971, 0.014], ["N", 0.9972, 0.8281, 0.0135], ["N", 0.0007, 0.3342, 0.0144], ["Ga", 0.1672, 0.6666, 0.0551], ["Ga", 0.3344, 0.0009, 0.055], ["Ga", 0.1655, 0.1655, 0.0549], ["Ga", 0.334, 0.5006, 0.0553], ["Ga", 0.4986, 0.8337, 0.0548], ["Ga", 0.4989, 0.333, 0.0556], ["Ga", 0.6652, 0.6656, 0.0561], ["Ga", 0.8344, 0.0001, 0.0553], ["Ga", 0.6659, 0.1659, 0.0562], ["Ga", 0.8342, 0.4996, 0.0558], ["Ga", 0.0002, 0.8333, 0.0553], ["Ga", 0.0006, 0.3341, 0.0558], ["N", 0.0, 0.5, 0.0693], ["N", 0.1667, 0.8333, 0.0693], ["N", 0.0, 0.0, 0.0693], ["N", 0.1667, 0.3333, 0.0693], ["N", 0.3333, 0.6667, 0.0693], ["N", 0.3333, 0.1667, 0.0693], ["N", 0.5, 0.5, 0.0693], ["N", 0.6667, 0.8333, 0.0693], ["N", 0.5, 0.0, 0.0693], ["N", 0.6667, 0.3333, 0.0693], ["N", 0.8333, 0.6667, 0.0693], ["N", 0.8333, 0.1667, 0.0693], ["Ga", 0.0, 0.5, 0.1112], ["Ga", 0.1667, 0.8333, 0.1112], ["Ga", 0.0, 0.0, 0.1112], ["Ga", 0.1667, 0.3333, 0.1112], ["Ga", 0.3333, 0.6667, 0.1112], ["Ga", 0.3333, 0.1667, 0.1112], ["Ga", 0.5, 0.5, 0.1112], ["Ga", 0.6667, 0.8333, 0.1112], ["Ga", 0.5, 0.0, 0.1112], ["Ga", 0.6667, 0.3333, 0.1112], ["Ga", 0.8333, 0.6667, 0.1112], ["Ga", 0.8333, 0.1667, 0.1112], ["N", 0.1667, 0.6667, 0.1249], ["N", 0.3333, 1.0, 0.1249], ["N", 0.1667, 0.1667, 0.1249], ["N", 0.3333, 0.5, 0.1249], ["N", 0.5, 0.8333, 0.1249], ["N", 0.5, 0.3333, 0.1249], ["N", 0.6667, 0.6667, 0.1249], ["N", 0.8333, 1.0, 0.1249], ["N", 0.6667, 0.1667, 0.1249], ["N", 0.8333, 0.5, 0.1249], ["N", 0.0, 0.8333, 0.1249], ["N", 1.0, 0.3333, 0.1249], ["Ga", 0.1667, 0.6667, 0.1667], ["Ga", 0.3333, 1.0, 0.1667], ["Ga", 0.1667, 0.1667, 0.1667], ["Ga", 0.3333, 0.5, 0.1667], ["Ga", 0.5, 0.8333, 0.1667], ["Ga", 0.5, 0.3333, 0.1667], ["Ga", 0.6667, 0.6667, 0.1667], ["Ga", 0.8333, 1.0, 0.1667], ["Ga", 0.6667, 0.1667, 0.1667], ["Ga", 0.8333, 0.5, 0.1667], ["Ga", 0.0, 0.8333, 0.1667], ["Ga", 1.0, 0.3333, 0.1667], ["N", 0.0, 0.5, 0.1804], ["N", 0.1667, 0.8333, 0.1804], ["N", 0.0, 0.0, 0.1804], ["N", 0.1667, 0.3333, 0.1804], ["N", 0.3333, 0.6667, 0.1804], ["N", 0.3333, 0.1667, 0.1804], ["N", 0.5, 0.5, 0.1804], ["N", 0.6667, 0.8333, 0.1804], ["N", 0.5, 0.0, 0.1804], ["N", 0.6667, 0.3333, 0.1804], ["N", 0.8333, 0.6667, 0.1804], ["N", 0.8333, 0.1667, 0.1804], ["Ga", 0.0, 0.5, 0.2223], ["Ga", 0.1667, 0.8333, 0.2223], ["Ga", 0.0, 0.0, 0.2223], ["Ga", 0.1667, 0.3333, 0.2223], ["Ga", 0.3333, 0.6667, 0.2223], ["Ga", 0.3333, 0.1667, 0.2223], ["Ga", 0.5, 0.5, 0.2223], ["Ga", 0.6667, 0.8333, 0.2223], ["Ga", 0.5, 0.0, 0.2223], ["Ga", 0.6667, 0.3333, 0.2223], ["Ga", 0.8333, 0.6667, 0.2223], ["Ga", 0.8333, 0.1667, 0.2223], ["N", 0.1667, 0.6667, 0.236], ["N", 0.3333, 1.0, 0.236], ["N", 0.1667, 0.1667, 0.236], ["N", 0.3333, 0.5, 0.236], ["N", 0.5, 0.8333, 0.236], ["N", 0.5, 0.3333, 0.236], ["N", 0.6667, 0.6667, 0.236], ["N", 0.8333, 1.0, 0.236], ["N", 0.6667, 0.1667, 0.236], ["N", 0.8333, 0.5, 0.236], ["N", 0.0, 0.8333, 0.236], ["N", 1.0, 0.3333, 0.236], ["H", 0.3333, 1.0, 0.2578], ["H", 0.1667, 0.1667, 0.2578], ["H", 0.3333, 0.5, 0.2578], ["H", 0.5, 0.8333, 0.2578], ["H", 0.6667, 0.6667, 0.2578], ["H", 0.6667, 0.1667, 0.2578], ["H", 0.8333, 0.5, 0.2578], ["H", 0.0, 0.8333, 0.2578], ["H", 1.0, 0.3333, 0.2578], ["O", 0.4977, 0.3394, 0.6867], ["N", 0.9287, 0.9679, 0.7143], ["O", 0.8801, 0.0146, 0.8125], ["O", 0.7947, 0.6383, 0.639], ["O", 0.0265, 0.7005, 0.8629], ["N", 0.3225, 0.6398, 0.9581], ["Nb", 0.3503, 0.8568, 0.6634], ["Nb", 0.9786, 0.9165, 0.8069], ["N", 0.041, 0.0487, 0.7667], ["Nb", 0.6791, 0.4968, 0.6635], ["O", 0.5655, 0.7279, 0.7521], ["N", 0.9753, 0.9394, 0.9562], ["Nb", 0.6971, 0.1835, 0.937], ["O", 0.8893, 0.1994, 0.7705], ["N", 0.4153, 0.4612, 0.8436], ["N", 0.5262, 0.8283, 0.6924], ["O", 0.9587, 0.0617, 0.8803], ["Nb", 0.803, 0.8015, 0.9404], ["O", 0.6535, 0.6639, 0.6885], ["Nb", 0.5422, 0.9855, 0.7206], ["O", 0.4976, 0.5015, 0.6425], ["O", 0.7884, 0.6294, 0.9134], ["O", 0.0126, 0.4189, 0.6947], ["Hf", 0.858, 0.5369, 0.8838], ["O", 0.2375, 0.0292, 0.7364], ["Nb", 0.4371, 0.77, 0.8384], ["O", 0.1753, 0.3492, 0.962], ["O", 0.6773, 0.8172, 0.9627], ["O", 0.983, 0.9729, 0.6393], ["O", 0.1695, 0.933, 0.8967], ["Hf", 0.7105, 0.8145, 0.7195], ["O", 0.0144, 0.5022, 0.9604], ["O", 0.1164, 0.2969, 0.7318], ["O", 0.0867, 0.2191, 0.6758], ["O", 0.8101, 0.1509, 0.8571], ["O", 0.4963, 0.404, 0.9076], ["O", 0.5293, 0.2602, 0.8343], ["O", 0.5778, 0.4944, 0.7848], ["O", 0.2825, 0.6664, 0.8622], ["O", 0.0389, 0.8246, 0.6941], ["Nb", 0.7449, 0.0103, 0.8876], ["Hf", 0.2062, 0.4981, 0.7148], ["O", 0.3982, 0.2856, 0.7426], ["O", 0.177, 0.693, 0.9114], ["O", 0.3428, 0.0904, 0.7923], ["Nb", 0.5018, 0.3731, 0.8609], ["O", 0.596, 0.8758, 0.8603], ["Hf", 0.4642, 0.0706, 0.8215], ["O", 0.6424, 0.8042, 0.6384], ["O", 0.5443, 0.0606, 0.9599], ["O", 0.6458, 0.1078, 0.8092], ["O", 0.3171, 0.208, 0.6345], ["O", 0.191, 0.4155, 0.9091], ["Nb", 0.4126, 0.7264, 0.7765], ["Nb", 0.6623, 0.6727, 0.7847], ["O", 0.966, 0.4413, 0.882], ["O", 0.185, 0.3794, 0.6364], ["Nb", 0.0019, 0.8569, 0.7414], ["Nb", 0.2032, 0.7854, 0.8774], ["O", 0.307, 0.1718, 0.9596], ["Nb", 0.0182, 0.6447, 0.6982], ["O", 0.7549, 0.8605, 0.9065], ["O", 0.2777, 0.5917, 0.7511], ["O", 0.3595, 0.6884, 0.642], ["O", 0.2869, 0.5788, 0.8082], ["O", 0.5762, 0.1734, 0.727], ["O", 0.1784, 0.1597, 0.9142], ["Hf", 0.3019, 0.3409, 0.9338], ["O", 0.4437, 0.8877, 0.7516], ["O", 0.1973, 0.8349, 0.6419], ["O", 0.0994, 0.9777, 0.8385], ["O", 0.2399, 0.2901, 0.7939], ["O", 0.0326, 0.3377, 0.8298], ["N", 0.3966, 0.988, 0.6945], ["O", 0.7231, 0.3637, 0.9129], ["O", 0.0626, 0.8473, 0.7803], ["N", 0.5444, 0.7341, 0.8062], ["O", 0.346, 0.5061, 0.6882], ["Hf", 0.312, 0.322, 0.6643], ["O", 0.1899, 0.8598, 0.9619], ["O", 0.8585, 0.1939, 0.6403], ["O", 0.859, 0.1864, 0.9106], ["O", 0.7323, 0.0151, 0.7283], ["O", 0.0111, 0.4885, 0.6388], ["Nb", 0.2631, 0.1577, 0.7677], ["O", 0.8228, 0.1925, 0.9633], ["Nb", 0.1694, 0.5433, 0.9372], ["Nb", 0.4139, 0.1731, 0.7115], ["O", 0.8234, 0.5212, 0.6888], ["O", 0.3904, 0.848, 0.8054], ["O", 0.6612, 0.3569, 0.6396], ["O", 0.702, 0.4937, 0.8598], ["O", 0.6098, 0.0321, 0.9083], ["Nb", 0.1459, 0.0941, 0.8737], ["O", 0.2055, 0.675, 0.693], ["O", 0.4928, 0.4631, 0.9594], ["O", 0.7724, 0.6274, 0.9637], ["O", 0.2529, 0.1358, 0.687], ["N", 0.8118, 0.7514, 0.7501], ["Nb", 0.958, 0.1334, 0.7424], ["O", 0.6599, 0.3331, 0.9622], ["O", 0.4853, 0.9793, 0.6387], ["O", 0.3417, 0.1877, 0.8707], ["O", 0.8203, 0.7424, 0.8117], ["Hf", 0.8476, 0.1726, 0.8135], ["Nb", 0.5154, 0.6928, 0.6656], ["Nb", 0.6493, 0.4649, 0.9364], ["O", 0.0151, 0.6649, 0.7359], ["Hf", 0.1709, 0.9926, 0.9388], ["O", 0.3717, 0.9251, 0.8545], ["Nb", 0.2406, 0.4018, 0.8234], ["Hf", 0.0507, 0.0149, 0.6776], ["O", 0.1678, 0.269, 0.8592], ["Nb", 0.0128, 0.3381, 0.6576], ["Hf", 0.0063, 0.2908, 0.878]]}, "definitions": "The barrier for holes is the channel's valence edge less the insulator's, and that for electrons is the insulator's conduction edge less the channel's. By our own rule, the glass's valence edge passes over one filled level for every 20 anions, which in oxides usually puts it 0.2 to 0.7 eV under the highest, and with nitrogen can put it further. Its conduction edge passes over up to as many empty levels that are spread over fewer than ten atoms.", "run_times": ["r²SCAN and HSE06 on the channel's crystal (4 atoms): 11 s on 16 vCPUs (Intel Xeon).", "melt, quench and vibrations of the glass with PET-MAD, 6 runs (97 atoms): 1,223 to 1,701 s each on 4 vCPUs (AMD EPYC).", "r²SCAN relaxation of the glass in the DFT code, 6 runs (97 atoms): 277 to 909 s each on 16 vCPUs (Intel Xeon).", "levels of the glass in the DFT code, once with HSE06 and twice with dielectric-dependent PBE0, 6 runs (97 atoms): 410 to 1,026 s each on 16 vCPUs (AMD EPYC, Intel Xeon).", "melt and quench of the insulator on the channel with PET-MAD, 10 runs (283 atoms): 596 to 1,910 s each on 16 vCPUs (AMD EPYC, Intel Xeon).", "r²SCAN relaxation of the stack in the DFT code, 10 runs (373 atoms): 448 to 1,454 s each on 16 vCPUs (Intel Xeon)."]}